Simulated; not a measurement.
{"formula": "Cs2KFe(CN)6", "space_group": "P2_1/c", "property": "orbital make-up of the electronic states", "method": {"name": "r²SCAN, with Löwdin's projections of the states", "program": "our DFT code", "known_error": "In our tests on 61 crystals, our DFT code and VASP agreed within 0.05 eV on a centre and 1 point on a share nine times in ten, but another choice of orbitals often changes a share by 10 to 60% of itself, and typically moves a centre by 0.1 eV, or by 0.3 for an early metal's d and 0.7 for a metal's p."}, "notes": ["Our DFT code projects the states on free atoms' orbitals, made orthogonal by Löwdin's method, and our own script averages over energy, so counts and shares are approximate.", "A shell's centre is the mean energy of the middle 80% of its filled states, over all its element's atoms, and its marks are the means around their 10% and 90% points. Its count includes its share of the bonds, so a formally empty shell has one too.", "What a shell has below the lowest energy that is counted, as in the 2s bands of N, O and F, is left out, so its count can be short.", "Energies are from the valence-band top, and states are counted down to −12 eV, or −17 for Cs 5p and K 3p. A shell may have gaps between its marks, so its centre is a mean and needn't be a level. Weight in a distant band can pull a mark far out, and the centre too.", "The shares of the highest filled and the lowest empty state are means over any states that are degenerate with them. Those within 0.3 eV can differ, since a flatter band nearby can outweigh that state.", "The rest of the states lies in shells that aren't named, such as most elements' outer s, or in no orbital, as between the atoms. Most metals' empty p shells aren't projected on, so their neighbours' counts and shares take in part of that weight.", "The empty d shell of Cs isn't projected on, so the other atoms' shares take in part of that weight.", "These states are calculated without spin–orbit coupling, which would split Cs 5p.", "The remaining notes are on the crystal's structure and ground state.", "r²SCAN can choose the wrong magnetic order, or give one to a crystal that really has none."], "caution": "The crystal's structure or ground state is in some doubt; see the notes after the results.", "values": {"filled_shells": {"Cs 5p": {"electrons_per_atom": 6.0, "centre_eV": -6.88, "lower_mark_eV": -6.9, "upper_mark_eV": -6.4}, "K 3p": {"electrons_per_atom": 6.0, "centre_eV": -11.38, "lower_mark_eV": -11.4, "upper_mark_eV": -11.3}, "Fe 3d": {"electrons_per_atom": 6.6, "centre_eV": -2.16, "lower_mark_eV": -5.6, "upper_mark_eV": 0.0}, "C 2p": {"electrons_per_atom": 2.5, "centre_eV": -3.38, "lower_mark_eV": -6.3, "upper_mark_eV": -1.9}, "N 2p": {"electrons_per_atom": 3.7, "centre_eV": -2.71, "lower_mark_eV": -4.6, "upper_mark_eV": -1.6}}, "shares_within_0.3_eV_of_the_valence_band_top_percent": {"Fe 3d": 74, "N 2p": 24, "the rest": 2}, "shares_within_0.3_eV_of_the_conduction_band_bottom_percent": {"Fe 3d": 74, "N 2p": 23, "C 2p": 1, "the rest": 1}, "shares_of_the_highest_filled_state_percent": {"Fe 3d": 74, "N 2p": 25, "C 2p": 1, "the rest": 1}, "shares_of_the_lowest_empty_state_percent": {"Fe 3d": 74, "N 2p": 23, "C 2p": 1, "the rest": 2}, "other_spins_edge_below_the_valence_band_top_eV": 0.6, "other_spins_edge_above_the_conduction_band_bottom_eV": 3.18, "top_and_bottom_have_opposite_spins": false}, "structure": {"cell": {"a": 7.738, "b": 8.145, "c": 13.325, "beta": 124.08}, "sites": [["Cs", "4e", 0.224, 0.0669, 0.7478], ["K", "2a", 0, 0, 0], ["Fe", "2d", 0.5, 0, 0.5], ["C", "4e", 0.2652, 0.1288, 0.4646], ["C", "4e", 0.3286, 0.6915, 0.9587], ["C", "4e", 0.411, 0.0284, 0.3352], ["N", "4e", 0.1212, 0.2069, 0.4417], ["N", "4e", 0.2228, 0.6928, 0.4315], ["N", "4e", 0.3581, 0.0474, 0.2351]], "relaxed_in": "r²SCAN", "starting_structure": "a measured one from the Crystallography Open Database"}, "ground_state": {"method": "r²SCAN", "program": "our DFT code", "energy_above_hull_meV_per_atom": 93, "magnetic_order": "ferromagnetic", "kind_of_order_is_decided_in_this_method": false}, "notes_on_the_results": {"notes": ["The highest energy at which Cs 5p holds most of the states is −6.79 eV, and the next band begins 1.05 eV above that. The highest energy at which K 3p holds most of the states is −11.34 eV, and the next band begins 3.10 eV above that.", "The remaining notes are on the crystal's structure and ground state.", "The magnetic order is undecided, since the lowest states are too close to rank with confidence. The spins lie 7.7 Å or more apart and hardly couple, so they would be paramagnetic at all but the lowest temperatures.", "Without a U, the gap in r²SCAN of a compound with moments on an open d shell can be several times too narrow."]}, "run_times": {"this_property": ["Our DFT code, r²SCAN single point with density of states (32 atoms, 48 k-points, 245-point k-mesh for the density of states, spin-polarised): 3.4 min on 16 vCPUs (AMD EPYC)."]}}